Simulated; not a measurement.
{"formula": "Lu", "space_group": "P6_3/mmc", "property": "formation and cohesive energy", "units": {"cohesive energy": "eV per atom"}, "notes": ["The measured volume is a single paper's, mostly at room temperature, and other papers' can differ from it by 1 or 2%.", "These energies are for 0 K, without zero-point motion, and without spin–orbit coupling unless their method names it.", "The starting structure is a measured one from the Crystallography Open Database, with 2 atoms in the primitive cell.", "Each ground state has the lowest of a few collinear magnetic orders, which needn't be the real crystal's.", "A method without structure_from relaxed the crystal itself. Its time sums all of its runs on this crystal, with any search of magnetic orders. A method with structure_from starts from that ground state, whose runs its time leaves out, and so does one with relaxed_again_from, which then relaxes the crystal by its own method. Runs on elements and free atoms, which many crystals share, are mostly left out too. Machines differ, so like runs' times can differ severalfold. K-points are counted before symmetry."], "calculated": {"meta-GGAs": [{"method": "r²SCAN", "program": "our DFT code", "values": {"cohesive energy": 4.33}, "volume_above_measured_percent": -1.4, "magnetic_order": "ferromagnetic", "vCPU_hours": 2.3, "longest_run": "Our DFT code, r²SCAN single point (4 atoms, 576 k-points, spin-polarised, light settings): 5.0 min on 4 vCPUs (Intel Xeon)"}, {"method": "r²SCAN", "program": "VASP 6.6.1", "values": {"cohesive energy": 4.31}, "volume_above_measured_percent": -0.2, "magnetic_order": "ferromagnetic"}, {"method": "r²SCAN+rVV10", "program": "our DFT code", "values": {"cohesive energy": 4.59}, "volume_above_measured_percent": -3.1, "magnetic_order": "ferromagnetic", "vCPU_hours": 4.0, "longest_run": "Our DFT code, r²SCAN+rVV10 single point (4 atoms, 576 k-points, spin-polarised, light settings): 5.8 min on 4 vCPUs (Intel Xeon)"}]}, "without_a_value": [{"methods": ["revTPSS in VASP"], "why": "Our set-up doesn't run it."}]}